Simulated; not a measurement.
{"material": "amorphous SiO₂/largely crystalline HfO₂ with an oxide layer of 50% In and 50% Zr", "family": "dipole layers between amorphous silica and largely crystalline hafnia", "design": {"dopant": "Zr", "codopant": "In", "share": 50}, "added_cations_1e14_per_cm2": {"In": 3.63, "Zr": 3.63}, "method": "Learned potentials made this structure. NEP89 quenched the two films, and PET-MAD relaxed them, and then, with every mass set to 25 u, melted the middle of the stack at 5000 K, held it at 3200 K for 4.5 ps, cooled it to 1400 K in 9 ps and then to 100 K, and relaxed it. r²SCAN at 500 eV (PAW, Γ point, dipole correction) then relaxed it for up to 12 steps, towards 0.12 eV/Å. Atoms tagged 0 stayed where the potentials put them, and those tagged 2 moved as one body. The undoped stacks' and crystalline oxides' values were calculated beforehand in the DFT code, with the same PAW files. A threshold shift is the vacuum step of a blank, which is the same stack with a layer of HfO₂, less this stack's.", "check_against_measurements": "This method missed its check: for six elements, differences between mean shifts were 0.32 V off, where 0.25 was allowed and predicting no change gives 0.44. That supports a large change's direction, and not its size. The other quantities are unchecked. No measured shift was compared for In. No measured shift was compared for Zr.", "limits": "There is no silicon channel, gate metal or fixed charge, and the layer was put at the interface by hand. The potentials have no explicit long-range electrostatics. PET-MAD's energies favour large dipoles more than r²SCAN's do, so it probably exaggerates differences between layers. The slab's free faces can set its gap. The melt's height is fixed by an assumed volume for each oxide, which the added thickness mostly repeats.", "note": "This is one small glass. Its step scatters from glass to glass by 0.6 to 1.2 V, depending on the layer, so only the mean of many is a prediction. A state's shares are as the DFT code divides it among the atoms, and another division would give other shares.", "zero_of_the_shifts": "The blank only adds HfO₂ to HfO₂, which should shift nothing, yet its vacuum step lies 0.26 ± 0.05 V from that of the stack with no layer, for an unknown cause. So the zero of these shifts is unsure by about that much, and those from the blank were mostly more negative than the measured ones. This layer's mean shift is negative from the blank and positive from the stack with no layer, so the calculation doesn't show which way it moves a threshold.", "threshold_shift_of_all_cells_V": {"mean": -0.121, "standard_error": 0.066, "cells": 128, "mean_from_the_stack_with_no_layer": 0.144}, "r2SCAN": {"vacuum_step_hafnia_less_silica_eV": -2.264, "slab_gap_eV": 2.677, "highest_filled_state_shares": {"O": 0.96, "Si": 0.02, "Hf": 0.0, "Zr": 0.01, "In": 0.0}, "lowest_empty_state_shares": {"O": 0.49, "Si": 0.03, "Hf": 0.03, "Zr": 0.02, "In": 0.42}, "threshold_shift_V": 0.72, "largest_force_left_eV_per_angstrom": 0.09, "dopants": {"In": {"effective_coordination_number": 4.51, "oxygen_bond_angstrom": 2.113, "share_of_its_oxygens_on_Si": 0.33, "share_of_its_oxygens_on_Hf": 0.67}, "Zr": {"effective_coordination_number": 5.05, "oxygen_bond_angstrom": 2.065, "share_of_its_oxygens_on_Si": 0.5, "share_of_its_oxygens_on_Hf": 0.39}}, "Si_O_Si_bridges": 40, "oxygens_on_one_Si": 17, "O_O_bonds": 0}, "structure_from_the_learned_potentials": {"cell_angstrom": [10.5, 10.5, 29.0], "elements": "O Si Si Si O O O Si O O O O O O O Si O O Si Si O O Si O O Si O O Si O Si O Si O Si O O O Si O O O O O Si Si O O O Si O O O O Si O O Si O O O O O Si O Si O Si Si Si O O O O O Hf O Hf O O Hf Hf Hf Hf Hf O O O Hf O O O O Hf O Hf O O O O O O O O O O O O O Hf O Hf Hf O Hf Hf O O O O Hf Hf O O O Hf O O Hf O Hf Hf Hf O O O Hf O O O O Hf O O Zr O In In Zr O O In O O In O O O O O O O Zr O Zr O", "tags": "1110101001101010110001001000111010000111111011110110101010000101001110101111211111112121212222212212122212221221222111112111222111222211221221211111111111111111111111", "positions_angstrom": [[6.117, 6.105, 10.928], [7.164, 9.657, 10.264], [9.011, 5.768, 12.642], [6.634, 8.382, 7.365], [2.034, 1.055, 12.341], [3.826, 2.789, 8.68], [0.036, 2.499, 11.857], [9.465, 2.589, 8.132], [0.504, 2.255, 7.669], [5.5, 6.194, 15.308], [1.788, 4.955, 8.592], [0.215, 10.23, 7.626], [8.739, 9.502, 10.713], [9.564, 5.928, 5.945], [6.673, 0.703, 10.339], [0.152, 10.073, 5.991], [8.835, 4.626, 11.481], [0.759, 8.99, 11.839], [8.408, 1.641, 5.696], [4.251, 2.934, 7.14], [5.741, 6.997, 7.367], [6.363, 8.771, 11.377], [5.97, 5.375, 7.288], [7.142, 5.053, 6.224], [5.475, 7.14, 13.208], [5.689, 0.572, 5.958], [8.088, 7.968, 6.822], [10.138, 7.206, 8.256], [1.399, 1.928, 11.15], [7.955, 2.224, 12.026], [5.656, 4.748, 10.155], [8.391, 1.663, 7.331], [2.885, 4.012, 9.407], [6.766, 9.087, 8.807], [2.854, 0.858, 6.004], [1.548, 0.157, 5.331], [4.211, 0.313, 5.288], [1.189, 0.942, 9.859], [0.95, 6.406, 9.029], [9.494, 7.167, 18.032], [4.045, 4.984, 10.006], [6.54, 3.672, 18.264], [2.204, 3.225, 10.643], [4.683, 4.481, 6.841], [6.803, 6.89, 14.498], [5.465, 7.442, 11.597], [9.495, 9.806, 13.287], [9.176, 2.552, 9.714], [3.076, 2.492, 6.078], [9.317, 6.76, 16.412], [0.568, 6.096, 10.578], [6.43, 4.784, 8.723], [2.068, 7.538, 9.278], [9.149, 4.119, 7.736], [9.619, 8.863, 11.936], [2.651, 0.53, 7.614], [3.938, 7.739, 11.294], [9.586, 7.378, 6.722], [9.504, 0.503, 5.297], [8.792, 3.213, 5.297], [6.974, 1.133, 5.107], [5.906, 3.312, 10.889], [6.045, 9.573, 6.452], [6.468, 1.878, 11.466], [5.433, 1.809, 6.994], [8.686, 4.574, 6.242], [2.352, 1.167, 15.168], [2.672, 8.256, 15.75], [9.129, 3.043, 11.264], [1.196, 0.878, 8.248], [10.431, 0.217, 15.454], [10.424, 8.464, 5.825], [6.088, 9.176, 19.292], [1.374, 2.035, 20.333], [7.782, 6.5, 15.943], [1.219, 5.133, 14.819], [10.151, 1.252, 22.078], [10.157, 6.069, 19.795], [8.6, 3.176, 16.534], [8.981, 4.571, 19.134], [3.176, 5.079, 19.226], [7.718, 8.141, 18.749], [10.112, 0.797, 19.903], [6.776, 0.491, 20.002], [6.651, 5.031, 23.466], [8.344, 1.859, 20.298], [4.902, 8.983, 23.831], [4.913, 4.928, 20.152], [4.902, 7.615, 22.36], [1.292, 10.204, 19.362], [3.146, 3.781, 21.88], [6.651, 6.499, 22.072], [10.154, 3.78, 21.883], [10.15, 5.03, 23.469], [3.149, 1.252, 22.075], [10.169, 3.687, 17.563], [4.898, 3.734, 23.831], [1.403, 8.98, 23.832], [6.583, 6.416, 18.513], [10.15, 6.5, 22.076], [4.93, 1.553, 20.29], [1.403, 3.733, 23.843], [1.4, 0.922, 23.893], [8.401, 0.926, 23.892], [2.869, 1.795, 17.867], [8.397, 6.178, 23.89], [6.658, 3.778, 21.883], [4.902, 0.924, 23.885], [3.47, 6.908, 18.714], [4.901, 2.365, 22.359], [6.658, 9.028, 21.877], [3.336, 2.795, 15.999], [1.4, 7.614, 22.358], [1.4, 6.176, 23.89], [8.401, 7.617, 22.358], [2.308, 8.475, 18.867], [5.384, 3.282, 15.803], [5.08, 0.632, 15.923], [8.39, 7.011, 20.345], [2.155, 6.154, 13.01], [10.151, 10.277, 23.463], [3.044, 1.053, 19.692], [3.723, 4.384, 17.491], [7.359, 9.082, 16.96], [3.152, 6.5, 22.076], [6.653, 10.28, 23.462], [10.153, 9.029, 21.876], [6.464, 0.943, 18.105], [6.85, 4.842, 19.778], [3.765, 9.866, 18.743], [1.4, 2.367, 22.367], [8.403, 2.369, 22.365], [3.15, 10.276, 23.462], [8.406, 3.734, 23.842], [2.413, 6.656, 15.608], [8.625, 9.896, 19.545], [3.15, 5.029, 23.467], [6.654, 1.251, 22.072], [1.265, 3.494, 16.221], [4.902, 6.177, 23.893], [8.404, 8.983, 23.833], [5.367, 9.727, 17.338], [3.15, 9.028, 21.875], [1.732, 8.894, 16.968], [1.182, 10.483, 13.761], [5.525, 1.277, 12.634], [5.918, 0.004, 14.112], [1.273, 0.657, 16.945], [8.723, 9.642, 15.249], [2.316, 8.971, 14.336], [9.213, 7.316, 12.143], [5.684, 5.146, 17.009], [3.029, 4.126, 14.51], [7.63, 5.898, 13.495], [3.935, 5.947, 13.963], [1.189, 7.426, 20.198], [7.047, 8.576, 14.382], [1.099, 4.846, 19.016], [4.204, 8.527, 16.208], [10.283, 5.467, 16.35], [10.189, 5.246, 13.611], [10.321, 1.69, 18.124], [1.964, 7.384, 11.325], [9.849, 7.976, 15.53], [6.878, 2.208, 16.57], [7.582, 0.831, 15.148]]}, "structure_after_r2SCAN": {"cell_angstrom": [10.5, 10.5, 29.0], "elements": "O Si Si Si O O O Si O O O O O O O Si O O Si Si O O Si O O Si O O Si O Si O Si O Si O O O Si O O O O O Si Si O O O Si O O O O Si O O Si O O O O O Si O Si O Si Si Si O O O O O Hf O Hf O O Hf Hf Hf Hf Hf O O O Hf O O O O Hf O Hf O O O O O O O O O O O O O Hf O Hf Hf O Hf Hf O O O O Hf Hf O O O Hf O O Hf O Hf Hf Hf O O O Hf O O O O Hf O O Zr O In In Zr O O In O O In O O O O O O O Zr O Zr O", "tags": "1110101001101010110001001000111010000111111011110110101010000101001110101111211111112121212222212212122212221221222111112111222111222211221221211111111111111111111111", "positions_angstrom": [[6.113, 6.124, 10.911], [7.166, 9.678, 10.247], [8.991, 5.778, 12.609], [6.634, 8.382, 7.365], [2.078, 1.065, 12.309], [3.826, 2.789, 8.68], [0.039, 2.474, 11.867], [9.465, 2.589, 8.132], [0.504, 2.255, 7.669], [5.498, 6.224, 15.264], [1.787, 4.948, 8.568], [0.215, 10.23, 7.626], [8.741, 9.516, 10.679], [9.564, 5.928, 5.945], [6.682, 0.723, 10.315], [0.152, 10.073, 5.991], [8.839, 4.616, 11.468], [0.748, 8.998, 11.793], [8.408, 1.641, 5.696], [4.251, 2.934, 7.14], [5.741, 6.997, 7.367], [6.371, 8.802, 11.374], [5.97, 5.375, 7.288], [7.142, 5.053, 6.224], [5.467, 7.179, 13.176], [5.689, 0.572, 5.958], [8.088, 7.968, 6.822], [10.138, 7.206, 8.256], [1.406, 1.938, 11.138], [7.956, 2.221, 12.019], [5.652, 4.763, 10.148], [8.391, 1.663, 7.331], [2.882, 4.015, 9.393], [6.766, 9.087, 8.807], [2.854, 0.858, 6.004], [1.548, 0.157, 5.331], [4.211, 0.313, 5.288], [1.191, 0.95, 9.855], [0.957, 6.398, 9.001], [9.484, 7.221, 17.984], [4.039, 4.985, 10.006], [6.51, 3.698, 18.19], [2.189, 3.249, 10.634], [4.683, 4.481, 6.841], [6.803, 6.922, 14.458], [5.471, 7.47, 11.564], [9.483, 9.804, 13.249], [9.188, 2.549, 9.715], [3.076, 2.492, 6.078], [9.325, 6.816, 16.364], [0.586, 6.104, 10.558], [6.43, 4.784, 8.723], [2.085, 7.529, 9.233], [9.149, 4.119, 7.736], [9.611, 8.867, 11.897], [2.651, 0.53, 7.614], [3.948, 7.766, 11.248], [9.586, 7.378, 6.722], [9.504, 0.503, 5.297], [8.792, 3.213, 5.297], [6.974, 1.133, 5.107], [5.921, 3.332, 10.871], [6.045, 9.573, 6.452], [6.47, 1.895, 11.441], [5.433, 1.809, 6.994], [8.686, 4.574, 6.242], [2.333, 1.202, 15.107], [2.658, 8.287, 15.716], [9.138, 3.031, 11.264], [1.196, 0.878, 8.248], [10.407, 0.266, 15.4], [10.424, 8.464, 5.825], [6.077, 9.233, 19.233], [1.345, 2.064, 20.274], [7.794, 6.564, 15.89], [1.209, 5.181, 14.763], [10.125, 1.218, 22.02], [10.133, 6.103, 19.729], [8.579, 3.231, 16.459], [8.956, 4.607, 19.062], [3.137, 5.129, 19.172], [7.695, 8.179, 18.703], [10.094, 0.834, 19.835], [6.761, 0.552, 19.907], [6.625, 4.996, 23.409], [8.326, 1.902, 20.236], [4.876, 8.948, 23.774], [4.88, 4.922, 20.086], [4.876, 7.58, 22.303], [1.279, 10.222, 19.366], [3.12, 3.746, 21.823], [6.624, 6.464, 22.014], [10.128, 3.746, 21.826], [10.124, 4.995, 23.412], [3.122, 1.217, 22.018], [10.147, 3.722, 17.488], [4.872, 3.699, 23.774], [1.377, 8.945, 23.775], [6.57, 6.443, 18.478], [10.124, 6.465, 22.019], [4.909, 1.591, 20.23], [1.376, 3.698, 23.786], [1.374, 0.888, 23.836], [8.374, 0.892, 23.834], [2.851, 1.832, 17.807], [8.371, 6.143, 23.833], [6.632, 3.744, 21.826], [4.876, 0.89, 23.828], [3.476, 6.955, 18.673], [4.875, 2.33, 22.302], [6.632, 8.994, 21.82], [3.31, 2.833, 15.927], [1.374, 7.58, 22.3], [1.373, 6.142, 23.833], [8.375, 7.582, 22.301], [2.31, 8.518, 18.84], [5.347, 3.334, 15.749], [5.064, 0.668, 15.849], [8.373, 7.047, 20.292], [2.141, 6.206, 12.98], [10.124, 10.242, 23.406], [3.022, 1.097, 19.624], [3.666, 4.434, 17.442], [7.338, 9.124, 16.912], [3.126, 6.466, 22.018], [6.627, 10.245, 23.405], [10.127, 8.994, 21.819], [6.453, 1.003, 18.018], [6.822, 4.838, 19.711], [3.755, 9.917, 18.689], [1.374, 2.333, 22.31], [8.376, 2.334, 22.307], [3.124, 10.241, 23.405], [8.38, 3.7, 23.784], [2.402, 6.69, 15.582], [8.611, 9.933, 19.488], [3.123, 4.994, 23.41], [6.628, 1.216, 22.015], [1.251, 3.526, 16.159], [4.876, 6.142, 23.836], [8.378, 8.948, 23.776], [5.359, 9.78, 17.273], [3.124, 8.993, 21.818], [1.727, 8.928, 16.942], [1.173, 10.514, 13.708], [5.512, 1.312, 12.6], [5.899, 0.003, 14.045], [1.261, 0.69, 16.88], [8.712, 9.678, 15.202], [2.301, 9.006, 14.309], [9.196, 7.322, 12.1], [5.618, 5.197, 16.981], [3.021, 4.166, 14.443], [7.609, 5.907, 13.458], [3.934, 5.977, 13.908], [1.19, 7.42, 20.146], [7.048, 8.598, 14.333], [1.07, 4.866, 18.968], [4.19, 8.565, 16.174], [10.282, 5.514, 16.312], [10.165, 5.274, 13.588], [10.302, 1.716, 18.053], [1.972, 7.411, 11.274], [9.881, 8.031, 15.497], [6.86, 2.261, 16.463], [7.565, 0.86, 15.069]]}, "run_times": ["melt and quench of 2 cells with the learned potential PET-MAD, 64 runs (166 atoms): 2,356 to 4,833 s each on 4 vCPUs (AMD EPYC, Intel Xeon).", "r²SCAN relaxation, 128 runs (166 atoms): 92 to 1,070 s each on 16 vCPUs (AMD EPYC, Intel Xeon).", "HSE06 single point, 4 runs (166 atoms): 469 to 972 s each on 16 vCPUs (AMD EPYC, Intel Xeon)."]}